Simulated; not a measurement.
{"formula": "La5Ru2Ge", "space_group": "I4/mcm", "property": "orbital make-up of the electronic states", "method": {"name": "r²SCAN, with Löwdin's projections of the states", "program": "our DFT code", "known_error": "In our tests on 61 crystals, our DFT code and VASP agreed within 0.05 eV on a centre and 1 point on a share nine times in ten, but another choice of orbitals often changes a share by 10 to 60% of itself, and typically moves a centre by 0.1 eV, or by 0.3 for an early metal's d and 0.7 for a metal's p."}, "notes": ["Our DFT code projects the states on free atoms' orbitals, made orthogonal by Löwdin's method, and our own script averages over energy, so counts and shares are approximate.", "A shell's centre is the mean energy of the middle 80% of its filled states, over all its element's atoms, and its marks are the means around their 10% and 90% points. Its count includes its share of the bonds, so a formally empty shell has one too.", "Energies are from the Fermi level, and states are counted down to −12 eV, or −17 for La 5d, Ge 4s and Ge 4p. A shell may have gaps between its marks, so its centre is a mean and needn't be a level. Weight in a distant band can pull a mark far out, and the centre too.", "Densities of states are of both spins, and are converged to about 5%, except beside narrow peaks and in dips. Those at the Fermi level are averaged over about 0.1 eV, so beside a steep edge they take in its tail.", "The rest of the states lies in shells that aren't named, such as most elements' outer s, or in no orbital, as between the atoms. Most metals' empty p shells aren't projected on, so their neighbours' counts and shares take in part of that weight.", "The d shell of La is wide enough to take in part of the neighbours' states, so its weight in the filled states and at the Fermi level can be too high.", "The f shell of La is empty in the free atom, so its count is mixed in from other states, and its weight in the filled states and at the Fermi level depends much on the projection."], "values": {"filled_shells": {"La 5d": {"electrons_per_atom": 2.1, "centre_eV": -1.92, "lower_mark_eV": -3.7, "upper_mark_eV": -0.3}, "La 4f": {"electrons_per_atom": 0.2, "centre_eV": -1.45, "lower_mark_eV": -2.6, "upper_mark_eV": -0.2}, "Ru 4d": {"electrons_per_atom": 7.4, "centre_eV": -1.97, "lower_mark_eV": -2.8, "upper_mark_eV": -1.2}, "Ge 4s": {"electrons_per_atom": 1.4, "centre_eV": -7.91, "lower_mark_eV": -8.1, "upper_mark_eV": -7.3}, "Ge 4p": {"electrons_per_atom": 3.0, "centre_eV": -1.7, "lower_mark_eV": -2.8, "upper_mark_eV": -0.8}}, "states_at_the_fermi_level_per_eV_per_atom": 0.93, "mean_states_per_eV_per_atom_in_ranges_from_the_fermi_level": {"−1.5 to 0 eV": 0.85, "−0.3 to 0 eV": 0.84, "0 to 0.3 eV": 0.92, "0 to 1.5 eV": 1.17}, "shares_at_the_fermi_level_percent": {"La 5d": 62, "Ru 4d": 12, "La 4f": 7, "Ge 4p": 3, "the rest": 15}, "states_at_the_fermi_level_per_eV_per_atom_of_its_element": {"La 5d": 0.93, "La 4f": 0.1, "Ru 4d": 0.43, "Ge 4s": 0.027, "Ge 4p": 0.26}}, "structure": {"cell": {"a": 7.936, "c": 13.715}, "sites": [["La", "4c", 0, 0, 0], ["La", "16l", 0.1648, 0.6648, 0.1375], ["Ru", "8h", 0.3576, 0.8576, 0], ["Ge", "4a", 0, 0, 0.25]], "relaxed_in": "r²SCAN", "starting_structure": "a calculated one from the Alexandria database"}, "ground_state": {"method": "r²SCAN", "program": "our DFT code", "energy_above_hull_meV_per_atom": 40, "magnetic_order": "none"}, "notes_on_the_results": {"notes": ["Within 1.5 eV of the Fermi level the density of states, per eV and atom and averaged over about 0.1 eV, is highest (1.97) at the lower end of that range. Within 1.5 eV of the Fermi level it is lowest (0.16) at −0.60 eV."]}, "run_times": {"this_property": ["Our DFT code, r²SCAN single point with density of states (16 atoms, 5×5×5 k-mesh, 10×10×10 k-mesh for the density of states): 58 s on 16 vCPUs (AMD EPYC)."]}}